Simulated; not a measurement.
{"formula": "VMo2Pd8", "space_group": "C2/m", "property": "plasma frequency and Fermi velocity", "method": {"name": "r²SCAN", "program": "The DFT code and BoltzTraP2 26.3.1", "known_error": "In our tests on 28 metals, its plasma frequencies missed the measured ones by 13% in the median and were mostly too high, most of all in the magnets Fe and FeSn, at 1.7 and 2.6 times the measured."}, "notes": ["BoltzTraP2 interpolated the bands from 8005 irreducible k-points. The sums over the Fermi surface are at 300 K, without spin–orbit coupling. The plasma frequency is Drude's, unscreened. All electrons are taken to have one mean free path λ, which isn't calculated. Correlations that make electrons heavier are left out.", "These are the figures of the magnetic order that is given, and can change much with that order.", "The remaining notes are on the crystal's structure and ground state.", "r²SCAN can give a metal moments that are too large, or that the real one lacks, and can choose the wrong order."], "structure": {"cell": {"a": 14.172, "b": 3.863, "c": 6.164, "beta": 104.74}, "sites": [["V", "2a", 0, 0, 0], ["Mo", "4i", 0.2714, 0, 0.376], ["Pd", "4i", 0.0913, 0, 0.4475], ["Pd", "4i", 0.1819, 0, 0.9134], ["Pd", "4i", 0.3639, 0, 0.8171], ["Pd", "4i", 0.4529, 0, 0.2685]], "relaxed_in": "r²SCAN", "starting_structure": "a calculated one from the Alexandria database"}, "values": {"plasma_frequency_eV": 2.22, "rms_fermi_velocity_1e5_m_per_s": 1.89, "resistivity_times_mean_free_path_1e-16_ohm_m2": 21.0, "lowest_plasma_frequency_eV": 2.06, "highest_plasma_frequency_eV": 2.44, "resistivity_times_mean_free_path_along_best_axis_1e-16_ohm_m2": 18.1, "resistivity_times_mean_free_path_along_worst_axis_1e-16_ohm_m2": 23.8}, "ground_state": {"method": "r²SCAN", "program": "dft", "energy_above_hull_meV_per_atom": 34, "magnetic_order": "antiferromagnetic"}, "notes_on_the_results": {"notes": ["The plasma frequency is 2.44 eV at 7° from a, 2.13 along b and 2.06 at 7° from the normal to the ab plane, with a root mean square of 2.22. On their own k-mesh, these sums have 0.78 states per eV and atom at the Fermi level.", "The resistivity times λ is 18.1 × 10⁻¹⁶ Ω m² at 3° from a, 21.9 along b and 23.8 at 3° from the normal to the ab plane, with a harmonic mean of 21.0."]}, "run_times": {"this_property": ["r²SCAN single point with band energies, 57 runs (22 atoms, 336 k-points, spin-polarised): from 1.9 min (bands at 160 k-points) to 9.0 min (bands at 258 k-points) on 16 vCPUs, summing to 4.5 h.", "BoltzTraP2, band interpolation and Boltzmann transport, 4 runs (22 atoms): from 5 s (24 bands, 128 irreducible k-points) to 40 s (26 bands, 2,722 irreducible k-points) on 4 vCPUs (AMD EPYC), summing to 59 s.", "BoltzTraP2, band interpolation and Boltzmann transport (22 atoms, 26 bands, 8,005 irreducible k-points): 2.6 min on 32 vCPUs (AMD EPYC).", "Together these used 74 vCPU-hours."]}}